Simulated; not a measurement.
{"formula": "Na2Al2ZrS6", "space_group": "C2/m", "property": "effective masses", "method": {"name": "r²SCAN without spin–orbit coupling or phonons, as the bare bands' conductivity masses, averaged over each edge's carriers at 300 K", "program": "The DFT code and BoltzTraP2 26.3.1", "known_error": "In our tests against HSE06 with spin–orbit coupling, r²SCAN's mean masses were 8% off for the electrons of 12 semiconductors and 13% off for the holes of nine, which were mostly too light."}, "notes": ["A carrier's mass is the harmonic mean over directions.", "The distance to the next band is the least at one k-point, among the states within 0.1 eV of the edge.", "Coordinates of k are in the reciprocal axes of the conventional cell.", "The remaining notes are on the crystal's structure and ground state.", "The gap in r²SCAN is typically 20 to 30% too narrow, by our tests."], "values": {"electron_mass_mₑ": 0.92, "electron_masses_by_direction_mₑ": {"along a": 0.51, "along b": 0.79, "normal to the ab plane": 28}, "electron_density_of_states_mass_mₑ": 5.4, "effective_density_of_conduction_states_at_300_K_per_cm3": 3.2e+20, "conduction_bottom_at": "zone-boundary point k = (0.5, 0.5, 0)", "distance_to_the_next_conduction_band_eV": 0.13, "hole_mass_mₑ": 0.78, "hole_masses_by_direction_mₑ": {"along a": 0.35, "along b": 1.0, "normal to the ab plane": 32}, "hole_density_of_states_mass_mₑ": 1.7, "effective_density_of_valence_states_at_300_K_per_cm3": 5.5e+19, "valence_top_at": "Γ", "distance_to_the_next_valence_band_eV": 0.05}, "structure": {"cell": {"a": 6.206, "b": 10.773, "c": 7.014, "beta": 106.95}, "sites": [["Na", "4g", 0, 0.1634, 0], ["Al", "4h", 0, 0.332, 0.5], ["Zr", "2c", 0, 0, 0.5], ["S", "4i", 0.2834, 0, 0.2966], ["S", "8j", 0.2395, 0.1752, 0.7047]], "relaxed_in": "r²SCAN", "starting_structure": "a calculated one from the Alexandria database"}, "ground_state": {"method": "r²SCAN", "program": "dft", "energy_above_hull_meV_per_atom": 43, "magnetic_order": "none"}, "run_times": {"this_property": ["r²SCAN single point with band energies, 2 runs (11 atoms, 45 k-points): 8 s (bands at 1 k-point) and 22 s (bands at 77 k-points) on 4 vCPUs (Intel Xeon).", "r²SCAN single point with band energies, 4 runs (11 atoms, 45 k-points): from 9 s (bands at 320 k-points) to 14 s (bands at 265 k-points) on 16 vCPUs (Intel Xeon), summing to 46 s.", "BoltzTraP2, band interpolation and Boltzmann transport (11 atoms, 5 bands, 601 irreducible k-points): 9 s on 4 vCPUs (AMD EPYC).", "Together these used 15 vCPU-minutes."]}}